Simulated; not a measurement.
{"formula": "CsCdNpI6", "space_group": "C2", "property": "magnetic ground state among collinear orders", "method": {"name": "r²SCAN+U (U = 1 eV on Np)", "program": "dft", "known_error": "Our tests don't give its error for the magnetic order of a compound of Np or Pu, and it can choose the wrong order, or give one to a crystal that really has none."}, "notes": ["The moments are spins alone, and a site's is that within a sphere whose radius is about 0.4 of its atom's shortest bond.", "The values with spin–orbit coupling rest on a further run, with no atom moved and the spins started along c. All the others leave it out. A small change in an actinide's spin doesn't show that the coupling matters little.", "The moments on neptunium are the spins alone, without the orbital moment, which opposes the spin and is usually as large or larger. The real moments on neptunium, and their order, may be quite different, or they may vanish.", "With spin–orbit coupling a gap in r²SCAN+U is usually too narrow, so it needn't be nearer the real one than the gap without."], "caution": "Some of these results are doubtful; see the notes after them.", "structure": {"cell": {"a": 7.979, "b": 13.605, "c": 8.685, "beta": 89.87}, "sites": [["Cs", "2a", 0, 0, 0], ["Cd", "2b", 0, 0.6662, 0.5], ["Np", "2b", 0, 0.3322, 0.5], ["I", "4c", 0.136, 0.5049, 0.2956], ["I", "4c", 0.1754, 0.8152, 0.2986], ["I", "4c", 0.1963, 0.1805, 0.2947]], "relaxed_in": "r²SCAN+U (U = 1 eV on Np)", "starting_structure": "a calculated one from the Alexandria database"}, "values": {"magnetic_order": "ferromagnetic", "kind_of_order_is_decided_in_this_method": false, "net_moment_μB_per_formula_unit": 4.0, "magnetisation_T": 0.099, "site_moments_μB": {"Np": 3.87}, "with_spin_orbit": {"sizes_of_spin_moments_μB": {"Np": 3.74}, "net_spin_moment_μB_per_formula_unit": 3.89}, "without_it_on_the_same_k_points": {"sizes_of_spin_moments_μB": {"Np": 3.87}, "net_spin_moment_μB_per_formula_unit": 4.0}, "list_of_orders": [{"order": "spins opposed in none of the Np–Np pairs at 7.89 Å and half at 8.68 Å", "energy_meV_per_magnetic_atom": 0.0}, {"order": "spins opposed in none of the Np–Np pairs at 7.89 Å and all at 8.68 Å", "energy_meV_per_magnetic_atom": 0.0}, {"order": "parallel spins", "energy_meV_per_magnetic_atom": 0}, {"order": "spins opposed in 1/4 of the Np–Np pairs at 7.89 Å and none at 8.68 Å", "energy_meV_per_magnetic_atom": 0.0}, {"order": "spins opposed in all of the Np–Np pairs at 7.89 Å and none at 8.68 Å", "energy_meV_per_magnetic_atom": 0.2}]}, "ground_state": {"method": "r²SCAN+U", "program": "dft", "energy_above_hull_meV_per_atom": 31}, "notes_on_the_results": {"notes": ["By their coarse meshes of k-points, the list's energies can be several meV off.", "The magnetic order is undecided, since the lowest states are too close to rank with confidence. One of them has opposed spins and no net moment, and the values are for another. The spins lie 7.9 Å or more apart and hardly couple, so they would be paramagnetic at all but the lowest temperatures.", "This is the lowest state found from eight collinear starts. The list's distances and energies, per Np, are from rougher runs with fewer k-points, on the structure relaxed from parallel spins. With the full k-points, and relaxed only where that promised a gain, the best other state lies within 0.1 meV per Np of it. In the rougher runs, an opposed order at +0.1 meV per Np has a gap in r²SCAN+U that is 0.14 eV wider than parallel spins'. The list leaves out further states, from +0.1 up.", "The electrons with a U may settle in several states, and this is the lowest that a search found in this cell. An order of f orbitals can distort a crystal far more here than it really does."]}}